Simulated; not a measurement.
{"formula": "ErZn", "space_group": "Pm-3m", "property": "vacancy", "of": {"defect": "Er vacancy", "charge": 0}, "method": {"name": "r²SCAN supercell, relaxed in a fixed cell", "program": "our DFT code", "known_error": "In 25 pure metals the vacancy's energy was 0.3 eV from the measured one on average and up to 1.1 eV off; no alloy or metallic compound was checked, and of magnetic compounds only two oxides, whose O vacancies were 0.3 and 0.9 eV too high."}, "notes": ["It is in a supercell of 54 atoms that repeats every 10.5 Å.", "Its cell was run without spin, so no moment was looked for.", "The 4f electrons of Er are held in the core, so their moments are left out, and their number can't change beside a vacancy.", "In the compound the chemical potential of Er is at most its element's, and wherever it is lower, the vacancy costs less by as much.", "The remaining notes are on the crystal's structure and ground state.", "Er is calculated as trivalent, with its 4f electrons held in the core, so their moment and levels are left out. Its PAW file is pslibrary's, regenerated with an added f projector that was set by agreement with VASP."], "values": {"formation_energy_with_its_atom_put_in_its_element_eV": 2.35, "the_same_with_no_atom_moved_eV": 2.46, "element_as": "hcp Er (space group P6_3/mmc, with weak ferromagnetic 5d moments in r²SCAN; another order or stacking of that metal may lie slightly lower)", "change_of_net_moment_without_4f_moments_muB": null}, "structure": {"cell": {"a": 3.509}, "sites": [["Er", "1a", 0, 0, 0], ["Zn", "1b", 0.5, 0.5, 0.5]], "relaxed_in": "r²SCAN", "starting_structure": "a calculated one from the Materials Project"}, "ground_state": {"method": "r²SCAN", "program": "our DFT code", "energy_above_hull_meV_per_atom": 0, "magnetic_order_without_4f_moments": "none"}, "notes_on_the_results": {"notes": ["Relaxing moves the nearest atoms: 8 Zn by 0.01 Å outwards; 6 Er by 0.11 Å inwards.", "A learned potential (PET-OMat) gave DFT its first guess, and found no other low minimum by pushing the atoms around this vacancy.", "The remaining notes are on the crystal's structure and ground state.", "In r²SCAN the crystal came out without moments, but a metal with much Er can have a lower state with weak 5d moments, as the element has. The crystal's height above the hull, if any, would then be slightly too high."]}, "run_times": {"this_property": ["The learned potential PET-OMat, relaxations of a supercell with a vacancy (53 atoms, 1 defect position): 27 s on 16 vCPUs (AMD EPYC).", "Our DFT code, r²SCAN relaxation in a fixed cell, 2 runs (3×3×3 k-mesh, 3 steps): 10 s (53 atoms) and 31 s (54 atoms) on 16 vCPUs.", "Our DFT code, r²SCAN single point, 2 runs (2 atoms): 4 s (9×9×9 k-mesh) and 11 s (3,456 k-points) on 4 vCPUs (Intel Xeon).", "Our DFT code, r²SCAN single point, 2 runs (53 atoms): 12 s (3×3×3 k-mesh) and 49 s (128 k-points) on 16 vCPUs (Intel Xeon).", "Together these used 35 vCPU-minutes.", "Its runs, timed or not, include those on the perfect crystal, but not any shared ones behind its element's energy."]}}